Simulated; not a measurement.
{"series": "The ions of MoF2X (X doubly bound), in the gas", "what_changes": "the ligand X", "about": "These values are gathered from the members' own records, and the series may have further members that aren't given here. A pair of members is compared in the methods that have both. The methods disagree on it if two put it in opposite orders, each by more than any stated margin, and it's otherwise too close to tell if one is within that margin. Signs are counted likewise. A percentage is null where the mean size is within the margin. Agreement between methods doesn't show that they're right.", "quantities": [{"quantity": "the vertical ionisation energy, in eV", "methods_and_checks": ["Single points in PySCF, in a triple-zeta basis with diffuse functions (quadruple zeta for CCSD(T)), on ωB97X-D3(BJ) structures, with a shared spin–orbit shift and, unless the value is vertical, zero-point energy. A member may never have been made. The check that follows covers only the members that are marked as within it. On 24 measured vertical ionisation energies of transition metals' compounds (d⁰ and d¹⁰ halides and oxides, metallocenes and two carbonyls), ωB97M-V is off by a mean of 0.22 eV (2.3%), which passes the limit of 5% that was set beforehand, as do its trends."], "members": [{"member": "MoOF2 (X = O)", "ωB97M-V": 10.11, "PBE0-D3(BJ)": 10.1, "r²SCAN-D4": 9.79, "B2GP-PLYP-D3(BJ)": 9.95, "CCSD(T)": 9.96}, {"member": "MoSF2 (X = S)", "note": "In the reference determinant of CCSD(T), MoSF2⁺ at the neutral's structure is a mixture of spins (⟨S²⟩ is 0.97, against 0.75 for a pure doublet), which makes CCSD(T) and B2GP-PLYP-D3(BJ) less sure. In the reference determinant of B2GP-PLYP-D3(BJ), MoSF2 is a mixture of spins (⟨S²⟩ is 2.25, against 2.00 for a pure triplet), which makes B2GP-PLYP-D3(BJ) less sure.", "ωB97M-V": 9.43, "PBE0-D3(BJ)": 9.45, "r²SCAN-D4": 9.2, "B2GP-PLYP-D3(BJ)": 9.44, "CCSD(T)": 9.31}, {"member": "Mo(NtBu)F2 (X = NtBu, tert-butylimido)", "note": "In the reference determinant of B2GP-PLYP-D3(BJ), Mo(NtBu)F2⁺ at the neutral's structure is a mixture of spins (⟨S²⟩ is 0.97, against 0.75 for a pure doublet), which makes B2GP-PLYP-D3(BJ) less sure.", "ωB97M-V": 8.43, "PBE0-D3(BJ)": 8.38, "r²SCAN-D4": 8.12, "B2GP-PLYP-D3(BJ)": 8.37}], "agreement": {"margin": 0.05, "all methods": {"on_each_member's_sign": {"agree": 3, "disagree": 0}, "on_each_pair's_order": {"agree": 3, "disagree": 0}}, "PBE0-D3(BJ) against ωB97M-V": {"on_each_member's_sign": {"agree": 3, "disagree": 0}, "on_each_pair's_order": {"agree": 3, "disagree": 0}, "mean_difference": -0.0133, "mean_absolute_difference_as_percent_of_the_mean_size": 0.3, "mean_absolute_difference_in_changes_between_members_as_percent_of_their_mean_size": 4.2}, "r²SCAN-D4 against ωB97M-V": {"on_each_member's_sign": {"agree": 3, "disagree": 0}, "on_each_pair's_order": {"agree": 3, "disagree": 0}, "mean_difference": -0.287, "mean_absolute_difference_as_percent_of_the_mean_size": 3.1, "mean_absolute_difference_in_changes_between_members_as_percent_of_their_mean_size": 5.4}, "B2GP-PLYP-D3(BJ) against ωB97M-V": {"on_each_member's_sign": {"agree": 3, "disagree": 0}, "on_each_pair's_order": {"agree": 3, "disagree": 0}, "mean_difference": -0.07, "mean_absolute_difference_as_percent_of_the_mean_size": 0.8, "mean_absolute_difference_in_changes_between_members_as_percent_of_their_mean_size": 10.1}, "CCSD(T) against ωB97M-V": {"on_each_member's_sign": {"agree": 2, "disagree": 0}, "on_each_pair's_order": {"agree": 1, "disagree": 0}, "mean_difference": -0.135, "mean_absolute_difference_as_percent_of_the_mean_size": 1.4, "mean_absolute_difference_in_changes_between_members_as_percent_of_their_mean_size": 4.4}}}, {"quantity": "the adiabatic ionisation energy, in eV", "methods_and_checks": ["Single points in PySCF, in a triple-zeta basis with diffuse functions (quadruple zeta for CCSD(T)), on ωB97X-D3(BJ) structures, with a shared spin–orbit shift and, unless the value is vertical, zero-point energy. A member may never have been made. Each ion has the lowest form that any start reached. Other isomers weren't searched for, and may lie lower. The check that follows covers only the members that are marked as within it. On 23 measured adiabatic ionisation energies of transition metals' compounds (small oxides, carbonyls, Cp compounds and three monofluorides), ωB97M-V is off by a mean of 0.22 eV (2.9%), which passes the limit of 5% that was set beforehand, as do its trends."], "members": [{"member": "MoOF2 (X = O)", "ωB97M-V": 9.61, "PBE0-D3(BJ)": 9.57, "r²SCAN-D4": 9.33, "B2GP-PLYP-D3(BJ)": 9.41, "CCSD(T)": 9.54}, {"member": "MoSF2 (X = S)", "note": "In the reference determinant of B2GP-PLYP-D3(BJ), MoSF2 is a mixture of spins (⟨S²⟩ is 2.25, against 2.00 for a pure triplet), which makes B2GP-PLYP-D3(BJ) less sure. In the reference determinant of B2GP-PLYP-D3(BJ), MoSF2⁺ is a mixture of spins (⟨S²⟩ is 1.08, against 0.75 for a pure doublet), which makes B2GP-PLYP-D3(BJ) less sure.", "ωB97M-V": 9.02, "PBE0-D3(BJ)": 9.01, "r²SCAN-D4": 8.82, "B2GP-PLYP-D3(BJ)": 8.96, "CCSD(T)": 8.92}, {"member": "Mo(NtBu)F2 (X = NtBu, tert-butylimido)", "note": "In the reference determinant of B2GP-PLYP-D3(BJ), Mo(NtBu)F2⁺ is a mixture of spins (⟨S²⟩ is 0.90, against 0.75 for a pure doublet), which makes B2GP-PLYP-D3(BJ) less sure.", "ωB97M-V": 7.93, "PBE0-D3(BJ)": 7.84, "r²SCAN-D4": 7.63, "B2GP-PLYP-D3(BJ)": 7.76}], "agreement": {"margin": 0.05, "all methods": {"on_each_member's_sign": {"agree": 3, "disagree": 0}, "on_each_pair's_order": {"agree": 3, "disagree": 0}}, "PBE0-D3(BJ) against ωB97M-V": {"on_each_member's_sign": {"agree": 3, "disagree": 0}, "on_each_pair's_order": {"agree": 3, "disagree": 0}, "mean_difference": -0.0467, "mean_absolute_difference_as_percent_of_the_mean_size": 0.5, "mean_absolute_difference_in_changes_between_members_as_percent_of_their_mean_size": 4.8}, "r²SCAN-D4 against ωB97M-V": {"on_each_member's_sign": {"agree": 3, "disagree": 0}, "on_each_pair's_order": {"agree": 3, "disagree": 0}, "mean_difference": -0.26, "mean_absolute_difference_as_percent_of_the_mean_size": 2.9, "mean_absolute_difference_in_changes_between_members_as_percent_of_their_mean_size": 6.0}, "B2GP-PLYP-D3(BJ) against ωB97M-V": {"on_each_member's_sign": {"agree": 3, "disagree": 0}, "on_each_pair's_order": {"agree": 3, "disagree": 0}, "mean_difference": -0.143, "mean_absolute_difference_as_percent_of_the_mean_size": 1.6, "mean_absolute_difference_in_changes_between_members_as_percent_of_their_mean_size": 8.3}, "CCSD(T) against ωB97M-V": {"on_each_member's_sign": {"agree": 2, "disagree": 0}, "on_each_pair's_order": {"agree": 1, "disagree": 0}, "mean_difference": -0.085, "mean_absolute_difference_as_percent_of_the_mean_size": 0.9, "mean_absolute_difference_in_changes_between_members_as_percent_of_their_mean_size": 5.1}}}, {"quantity": "the adiabatic electron affinity, in eV", "methods_and_checks": ["Single points in PySCF, in a triple-zeta basis with diffuse functions (quadruple zeta for CCSD(T)), on ωB97X-D3(BJ) structures, with a shared spin–orbit shift and, unless the value is vertical, zero-point energy. A member may never have been made. Each ion has the lowest form that any start reached. Other isomers weren't searched for, and may lie lower. The check that follows covers only the members that are marked as within it. On 36 measured adiabatic electron affinities of transition metals' compounds (mostly oxides and carbonyls, with only two halides), ωB97M-V is off by a mean of 0.20 eV (9.8%), which passes the limit of 12% that was set beforehand, as do its trends."], "members": [{"member": "MoOF2 (X = O)", "ωB97M-V": 1.73, "PBE0-D3(BJ)": 1.55, "r²SCAN-D4": 1.52, "B2GP-PLYP-D3(BJ)": 1.66, "CCSD(T)": 1.73}, {"member": "MoSF2 (X = S)", "note": "In the reference determinant of B2GP-PLYP-D3(BJ), MoSF2 is a mixture of spins (⟨S²⟩ is 2.25, against 2.00 for a pure triplet), which makes B2GP-PLYP-D3(BJ) less sure.", "ωB97M-V": 2.21, "PBE0-D3(BJ)": 2.16, "r²SCAN-D4": 2.04, "B2GP-PLYP-D3(BJ)": 2.14, "CCSD(T)": 2.1}, {"member": "Mo(NtBu)F2 (X = NtBu, tert-butylimido)", "ωB97M-V": 1.29, "PBE0-D3(BJ)": 1.09, "r²SCAN-D4": 1.1, "B2GP-PLYP-D3(BJ)": 1.3}], "agreement": {"margin": 0.05, "all methods": {"on_each_member's_sign": {"agree": 3, "disagree": 0}, "on_each_pair's_order": {"agree": 3, "disagree": 0}}, "PBE0-D3(BJ) against ωB97M-V": {"on_each_member's_sign": {"agree": 3, "disagree": 0}, "on_each_pair's_order": {"agree": 3, "disagree": 0}, "mean_difference": -0.143, "mean_absolute_difference_as_percent_of_the_mean_size": 8.2, "mean_absolute_difference_in_changes_between_members_as_percent_of_their_mean_size": 16.3}, "r²SCAN-D4 against ωB97M-V": {"on_each_member's_sign": {"agree": 3, "disagree": 0}, "on_each_pair's_order": {"agree": 3, "disagree": 0}, "mean_difference": -0.19, "mean_absolute_difference_as_percent_of_the_mean_size": 10.9, "mean_absolute_difference_in_changes_between_members_as_percent_of_their_mean_size": 4.3}, "B2GP-PLYP-D3(BJ) against ωB97M-V": {"on_each_member's_sign": {"agree": 3, "disagree": 0}, "on_each_pair's_order": {"agree": 3, "disagree": 0}, "mean_difference": -0.0433, "mean_absolute_difference_as_percent_of_the_mean_size": 2.9, "mean_absolute_difference_in_changes_between_members_as_percent_of_their_mean_size": 8.7}, "CCSD(T) against ωB97M-V": {"on_each_member's_sign": {"agree": 2, "disagree": 0}, "on_each_pair's_order": {"agree": 1, "disagree": 0}, "mean_difference": -0.055, "mean_absolute_difference_as_percent_of_the_mean_size": 2.8, "mean_absolute_difference_in_changes_between_members_as_percent_of_their_mean_size": 22.9}}}, {"quantity": "the peak of the total cross section for ionisation by electrons, in Å²", "methods_and_checks": ["The binary-encounter-Bethe (BEB) model, on PySCF's Hartree–Fock orbitals with its threshold moved to DFT's ionisation energy, or on G₀W₀'s levels from ωB97X-D3(BJ). Both have core potentials beyond Ne. On 1 measured peak cross section of a transition metal's compound, BEB on Hartree–Fock's levels is off by 0.30 Å² (2.0%), but that is too few to judge."], "members": [{"member": "MoOF2 (X = O)", "BEB on Hartree–Fock's levels": 6.9, "BEB on G₀W₀'s levels": 8.35}, {"member": "MoSF2 (X = S)", "note": "In the reference determinant of B2GP-PLYP-D3(BJ), MoSF2 is a mixture of spins (⟨S²⟩ is 2.25, against 2.00 for a pure triplet), which makes B2GP-PLYP-D3(BJ) less sure.", "BEB on Hartree–Fock's levels": 8.93, "BEB on G₀W₀'s levels": 10.6}, {"member": "Mo(NtBu)F2 (X = NtBu, tert-butylimido)", "BEB on Hartree–Fock's levels": 17.3, "BEB on G₀W₀'s levels": 20.4}], "agreement": {"BEB on G₀W₀'s levels against BEB on Hartree–Fock's levels": {"on_each_member's_sign": {"agree": 3, "disagree": 0}, "on_each_pair's_order": {"agree": 3, "disagree": 0}, "mean_difference": 2.07, "mean_absolute_difference_as_percent_of_the_mean_size": 18.8, "mean_absolute_difference_in_changes_between_members_as_percent_of_their_mean_size": 15.9}}}, {"quantity": "the mean static electronic polarisability, in Å³", "methods_and_checks": ["ωB97M-V without its VV10 term, in PySCF, with all electrons in x2c-TZVPPall and diffuse functions. The polarisability is the electronic part alone, from the dipole in small static fields. The check that follows covers only the members that are marked as within it. On 16 measured polarisabilities (of hydrides, halides, three metallocenes and OsO4), ωB97M-V is off by a mean of 0.31 Å³ (3.6%), which passes the limit of 6% that was set beforehand, as do its trends."], "members": [{"member": "MoOF2 (X = O)", "ωB97M-V": 5.75}, {"member": "MoSF2 (X = S)", "note": "In the reference determinant of B2GP-PLYP-D3(BJ), MoSF2 is a mixture of spins (⟨S²⟩ is 2.25, against 2.00 for a pure triplet), which makes B2GP-PLYP-D3(BJ) less sure.", "ωB97M-V": 8.71}, {"member": "Mo(NtBu)F2 (X = NtBu, tert-butylimido)", "ωB97M-V": 14.6}]}]}